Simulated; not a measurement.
{"formula": "Rb2AmTa2O7", "space_group": "I4/mmm", "property": "plasma frequency and Fermi velocity", "method": {"name": "r²SCAN", "program": "The DFT code and BoltzTraP2 26.3.1", "known_error": "In our tests on 28 metals, its plasma frequencies missed the measured ones by 13% in the median and were mostly too high, most of all in the magnets Fe and FeSn, at 1.7 and 2.6 times the measured."}, "notes": ["BoltzTraP2 interpolated the bands from 264 irreducible k-points. The sums over the Fermi surface are at 300 K, without spin–orbit coupling. The plasma frequency is Drude's, unscreened. All electrons are taken to have one mean free path λ, which isn't calculated. Correlations that make electrons heavier are left out.", "In reality an actinide's 5f bands are much changed by spin–orbit coupling and by correlation, which are left out, so these figures are only a rough guide wherever those bands reach the Fermi level.", "These are the figures of the magnetic order that is given, and can change much with that order.", "The remaining notes are on the crystal's structure and ground state.", "Nearly all the compounds of Am from which the hull is built are copies of like elements' compounds, so a missing competing phase is likelier than usual.", "A partly filled 5f shell has several states in r²SCAN, and a calculation can end in one that is up to 0.1 eV per atom above the lowest, with another gap and another ranking of the magnetic orders. In our tests against measurement, r²SCAN bound trivalent americium too weakly, by about 0.8 eV for each Am atom, and tetravalent by 0.4. So it can make americium divalent where it really isn't.", "The ground state's moments on americium are the spins alone, without the orbital moments that spin–orbit coupling brings. In trivalent americium, the usual kind, the orbital moment cancels the spin, so americium may really have no moment.", "r²SCAN puts the filled 5f levels of americium too high and the empty ones too low, which can close a gap.", "The ground state's two gaps alone don't show whether spin–orbit coupling has inverted the bands.", "Without a U, r²SCAN can turn an insulating oxide or halide with moments into a metal.", "r²SCAN can give a metal moments that are too large, or that the real one lacks, and can choose the wrong order."], "caution": "Some of these results are doubtful; see the notes after them.", "values": {"plasma_frequency_eV": 0.72, "rms_fermi_velocity_1e5_m_per_s": 1.1, "resistivity_times_mean_free_path_1e-16_ohm_m2": 148, "lowest_plasma_frequency_eV": 0.01, "highest_plasma_frequency_eV": 0.89, "resistivity_times_mean_free_path_along_best_axis_1e-16_ohm_m2": 98.5, "resistivity_times_mean_free_path_along_worst_axis_1e-16_ohm_m2": null}, "structure": {"cell": {"a": 4.004, "c": 22.549}, "sites": [["Rb", "4e", 0, 0, 0.1929], ["Am", "2a", 0, 0, 0], ["Ta", "4e", 0, 0, 0.4071], ["O", "2b", 0, 0, 0.5], ["O", "4e", 0, 0, 0.3249], ["O", "8g", 0, 0.5, 0.0833]], "relaxed_in": "r²SCAN", "starting_structure": "a guess, made by putting other elements into another crystal's structure, with its cell estimated from like compounds, by learned potentials and a fit to DFT's volumes"}, "ground_state": {"method": "r²SCAN", "program": "dft", "energy_above_hull_meV_per_atom": 0, "magnetic_order": "antiferromagnetic"}, "notes_on_the_results": {"notes": ["The plasma frequency is 0.89 eV in the ab plane and 0.01 along c, with a root mean square of 0.72. On their own k-mesh, these sums have 0.25 states per eV and atom at the Fermi level.", "The resistivity times λ is 98.5 × 10⁻¹⁶ Ω m² in the ab plane and over 100000 along c, with a harmonic mean of 148. A product of over 999 isn't given as a value, since it is only rough, and the k-mesh's noise can make it far too low.", "A plasma frequency under 0.2 eV may be mostly the k-mesh's noise."]}, "run_times": {"this_property": ["r²SCAN single point with band energies, 5 runs (24 atoms, 288 k-points, spin-polarised): from 84 s (bands at 48 k-points) to 4.3 min (bands at 320 k-points) on 16 vCPUs (Intel Xeon), summing to 16 min.", "BoltzTraP2, band interpolation and Boltzmann transport, 3 runs (24 atoms, 18 bands): from 5 s (264 irreducible k-points) to 7 s (112 irreducible k-points) on 4 vCPUs, summing to 18 s.", "Together these used 4.3 vCPU-hours."]}}